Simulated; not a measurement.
{"formula": "Ca2Pd3AuAl4", "space_group": "P-4m2", "property": "plasma frequency and Fermi velocity", "method": {"name": "r²SCAN", "program": "The DFT code and BoltzTraP2 26.3.1", "known_error": "In our tests on 28 metals, its plasma frequencies missed the measured ones by 13% in the median and were mostly too high, most of all in the magnets Fe and FeSn, at 1.7 and 2.6 times the measured."}, "notes": ["BoltzTraP2 interpolated the bands from 276 irreducible k-points. The sums over the Fermi surface are at 300 K, without spin–orbit coupling. The plasma frequency is Drude's, unscreened. All electrons are taken to have one mean free path λ, which isn't calculated. Correlations that make electrons heavier are left out."], "values": {"plasma_frequency_eV": 5.04, "rms_fermi_velocity_1e5_m_per_s": 6.3, "resistivity_times_mean_free_path_1e-16_ohm_m2": 13.0, "lowest_plasma_frequency_eV": 4.19, "highest_plasma_frequency_eV": 5.42, "resistivity_times_mean_free_path_along_best_axis_1e-16_ohm_m2": 11.0, "resistivity_times_mean_free_path_along_worst_axis_1e-16_ohm_m2": 20.9}, "structure": {"cell": {"a": 4.391, "c": 9.985}, "sites": [["Ca", "2g", 0, 0.5, 0.2461], ["Pd", "1a", 0, 0, 0], ["Pd", "2g", 0, 0.5, 0.6265], ["Au", "1b", 0.5, 0.5, 0], ["Al", "1c", 0.5, 0.5, 0.5], ["Al", "1d", 0, 0, 0.5], ["Al", "2g", 0, 0.5, 0.8731]], "relaxed_in": "r²SCAN", "starting_structure": "a calculated one from the Alexandria database"}, "ground_state": {"method": "r²SCAN", "program": "dft", "energy_above_hull_meV_per_atom": 80, "magnetic_order": "none"}, "notes_on_the_results": {"notes": ["The plasma frequency is 5.42 eV in the ab plane and 4.19 along c, with a root mean square of 5.04. On their own k-mesh, these sums have 0.47 states per eV and atom at the Fermi level.", "The resistivity times λ is 11.0 × 10⁻¹⁶ Ω m² in the ab plane and 20.9 along c, with a harmonic mean of 13.0."]}, "run_times": {"this_property": ["r²SCAN single point with band energies (10 atoms, 256 k-points, bands at 50 k-points): 25 s on 4 vCPUs (AMD EPYC).", "r²SCAN single point with band energies, 4 runs (10 atoms, 256 k-points): from 15 s (bands at 126 k-points) to 16 s (bands at 276 k-points) on 16 vCPUs (AMD EPYC), summing to 61 s.", "BoltzTraP2, band interpolation and Boltzmann transport, 3 runs (10 atoms): from 7 s (8 bands, 50 irreducible k-points) to 9 s (10 bands, 276 irreducible k-points) on 4 vCPUs (AMD EPYC), summing to 25 s.", "Together these used 20 vCPU-minutes."]}}